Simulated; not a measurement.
{"formula": "Ca2ScIrO6", "space_group": "P2_1/c", "property": "electric field gradients and quadrupole couplings", "method": {"name": "r²SCAN", "program": "dft", "known_error": "These runs use the DFT code's usual PAW data, as the ground state did."}, "notes": ["The gradients are for atoms at rest. Vzz is the tensor's principal value of largest size. A coupling is the size of eQVzz/h, for the isotope's tabulated quadrupole moment Q (Stone, IAEA, INDC(NDS)-0833, 2021). A site's number counts its element's sites in the structure's order.", "Spin–orbit coupling is left out, which can move the gradients at and beside Ir. In our tests it moved some heavy elements' by next to nothing, and Bi's in Bi₂Se₃ by over half.", "The gradients are those of the magnetic state, whose order, uneven filling of the orbitals or slight distortion can give a site a gradient or an asymmetry that the structure's symmetry forbids. Where it makes a site's atoms differ, the largest is given. An NQR line leaves out the hyperfine field of that order, which would split it.", "The gradient at Ir depends on how its open d shell is filled, which spin–orbit coupling, left out here, can change. In our tests on four salts of Fe with nearly degenerate d orbitals, the splittings were mostly 1.6 to 3 times too large.", "The remaining notes are on the crystal's structure and ground state.", "Without a U, r²SCAN can turn an insulating oxide or halide with moments into a metal.", "The magnetic orders were compared without spin–orbit coupling, which is strong on Ir, and can change which is lowest.", "r²SCAN can give a metal moments that are too large, or that the real one lacks, and can choose the wrong order."], "caution": "Some of these results are doubtful; see the notes after them.", "structure": {"cell": {"a": 5.443, "b": 5.61, "c": 9.472, "beta": 124.76}, "sites": [["Ca", "4e", 0.2637, 0.0543, 0.7498], ["Sc", "2a", 0, 0, 0], ["Ir", "2d", 0.5, 0, 0.5], ["O", "4e", 0.1648, 0.0286, 0.2579], ["O", "4e", 0.2567, 0.6976, 0.0477], ["O", "4e", 0.3572, 0.2118, 0.0498]], "relaxed_in": "r²SCAN", "starting_structure": "a calculated one from the Alexandria database"}, "values": {"sites": {"Ca": {"Vzz_1e21_V_per_m2": -2.18, "asymmetry": 0.04, "isotope": "43Ca", "quadrupole_coupling_size_MHz": 2.15, "highest_NQR_line_MHz": 0.46}, "Sc": {"Vzz_1e21_V_per_m2": -0.72, "asymmetry": 0.83, "isotope": "45Sc", "quadrupole_coupling_size_MHz": 3.82, "highest_NQR_line_MHz": 0.757}, "Ir": {"Vzz_1e21_V_per_m2": -5.03, "asymmetry": 0.64, "Vzz_axis": "at 51° to its shortest bond (to O)", "isotope": "191Ir", "quadrupole_coupling_size_MHz": 99.2, "highest_NQR_line_MHz": 52.8}, "O1": {"Vzz_1e21_V_per_m2": 7.64, "asymmetry": 0.09, "isotope": "17O", "quadrupole_coupling_size_MHz": 4.73, "highest_NQR_line_MHz": 1.42}, "O2": {"Vzz_1e21_V_per_m2": 7.49, "asymmetry": 0.27, "isotope": "17O", "quadrupole_coupling_size_MHz": 4.64, "highest_NQR_line_MHz": 1.37}, "O3": {"Vzz_1e21_V_per_m2": 7.46, "asymmetry": 0.22, "isotope": "17O", "quadrupole_coupling_size_MHz": 4.62, "highest_NQR_line_MHz": 1.37}}}, "ground_state": {"method": "r²SCAN", "program": "dft", "energy_above_hull_meV_per_atom": 0, "magnetic_order": "ferromagnetic"}, "notes_on_the_results": {"notes": ["By Löwdin's projections in the DFT code, Ir's d orbitals hold 6.76 electrons, and dxy + dx²−y² − (dxz + dyz)/2 − dz² is −0.06, with z along the axis of Vzz. These counts move charge from anions to cations, so they compare only between sites with like neighbours, and to about 0.03 electron. A positive imbalance makes Vzz more positive, but uneven p orbitals, which aren't counted, often outweigh it.", "The gradient at Ir is less sure than the known error says.", "At Ca, Sc, O1, O2 and O3, a coarser mesh of k-points may change the gradient by up to a quarter, or by 0.04 × 10²¹ V/m² where it is small.", "Where the asymmetry is near 1, Vzz's sign and axis say little.", "The remaining notes are on the crystal's structure and ground state.", "The gap depends on the magnetic order: on the k-points of the final runs in r²SCAN, an order with opposed spins at +8.5 meV per Ir has a gap of about 0.3 eV, where the given order has none.", "Spin–orbit coupling takes the ground state's density of states at the Fermi level from 0.32 to 0.25 per eV per atom.", "By the formula's charges, its Ir has four 5d electrons, and in an octahedron spin–orbit coupling usually leaves such an ion with no moment (J = 0). So the real crystal may well have no moments on Ir, and no order of them. In our tests K₂OsBr₆ and Ba₂YIrO₆ kept their moments even with the coupling, though both are really non-magnetic (Warzanowski et al., doi:10.1103/PhysRevB.108.125120, 2023; and Hammerath et al., arXiv:1707.06027, 2017)."]}, "run_times": {"this_property": ["r²SCAN single point with electric field gradients (20 atoms, 768 k-points, spin-polarised): 87 s on 16 vCPUs (Intel Xeon).", "r²SCAN single point with electric field gradients on a coarser k-mesh as a check (20 atoms, 378 k-points, spin-polarised): 45 s on 16 vCPUs (Intel Xeon).", "r²SCAN single point (20 atoms, 378 k-points, spin-polarised): 68 s on 16 vCPUs (AMD EPYC).", "Together these used 53 vCPU-minutes."]}}